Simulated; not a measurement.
{"formula": "NbS2", "space_group": "P6_3/mmc", "property": "core-level shift in X-ray photoemission", "of": {"line": "S 2p", "reference": "2H-TaS₂, in space group 194"}, "method": {"name": "r²SCAN without spin–orbit coupling, with a core electron taken out of one atom in a supercell of 72 atoms, and the valence electrons relaxed (ΔSCF). Our own script subtracts the reference crystal's result", "program": "VASP 6.6.1, with our DFT code and pydefect 0.10.1 for a charged supercell's images", "known_error": "Our only tests on magnets were ten lines of Fe, Co, Ni, NiO, Co₃Sn₂S₂, CuBi₂O₄ and VN (to which r²SCAN gives moments), of which divalent Cu's lay 1.5 eV below the measured one, and the others from 0.7 below to 0.4 above, while in ionic oxides without moments most lines were about 1 eV too high."}, "notes": ["The spins were started in the crystal's antiferromagnetic order. The reference, 2H-TaS₂, is calculated with no moments allowed, so any shift includes what the moments themselves do.", "The hole leaves the supercell charged. The screening part includes a correction of +0.10 eV for its periodic images, with the electrons' permittivity of 9.4 to 21.4 that our DFT code gives in PBEsol+U.", "Counted from the valence band's top, as the known error's measurements of such crystals are too, a shift tells as much of that top as of the atom's charge. Counted from the Fermi level, as most spectra are, the line would lie higher by up to that top's real distance from the conduction band. The top is r²SCAN's, whose error differs between kinds of state, so a small shift between two crystals with unlike tops may be the functional's.", "A positive shift is a higher binding energy than the reference's. The initial-state part is from the level's depth in the ground state, and the screening part is positive where the hole is screened less well than in the reference. Satellites, vibrations and surfaces are left out.", "The level's depth is from the crystal's own cell, and the screening part from two runs of the supercell with the same settings, with the hole and without. There the hole's atom is a species of its own, and the others may have softer PAW files.", "The reference was calculated at its measured structure.", "The remaining notes are on the crystal's structure and ground state.", "r²SCAN+rVV10 can choose the wrong magnetic order, or give one to a crystal that really has none."], "caution": "Some of these results are doubtful; see the notes after them.", "values": {"binding_energy_from_the_valence_band_top_eV": 160.77, "binding_energy_shift_eV": -0.04, "initial_state_part_eV": -0.11, "screening_part_eV": 0.07, "counted_from": "the valence band's top", "reference_counted_from": "the Fermi level"}, "structure": {"cell": {"a": 3.34, "c": 12.14}, "sites": [["Nb", "2b", 0, 0, 0.25], ["S", "4f", "1/3", "2/3", 0.1216]], "relaxed_in": "r²SCAN+rVV10", "starting_structure": "a calculated one from the Materials Project"}, "ground_state": {"method": "r²SCAN+rVV10", "program": "our DFT code", "energy_above_hull_meV_per_atom": 0, "magnetic_order": "antiferromagnetic"}, "notes_on_the_results": {"notes": ["In r²SCAN, whose gaps are usually too narrow, the hole pulls an empty level down to the valence band, and 0.1 electrons fall into it. That makes the energy less sure than usual. If a real hole does so too, its line has satellites, and this is the energy of its best screened part.", "The remaining notes are on the crystal's structure and ground state.", "In its magnetic order, a distortion shifts atoms by up to 0.02 Å, which is averaged out in the structure that is given.", "Calculated moments can open a gap as narrow as this crystal's in one that is really a metal, as r²SCAN's do in TaSe₂, though a real gap may also be wider."]}, "run_times": {"this_property": ["Our DFT code, PBEsol+U DFPT permittivity and Born charges with their ground state (24 atoms, 99 k-points, 1,152-point k-mesh for the field's response in a reduced basis, spin-polarised): 12 min on 32 vCPUs (Intel Xeon).", "pydefect, image-charge correction: 1 s on 4 vCPUs (Intel Xeon).", "Its runs, timed or not, include those on its reference."]}}